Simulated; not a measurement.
{"material": "amorphous Ti₃₉Hf₃₁Zr₁₉Nb₁₁ oxide", "nominal_atomic_percent": {"Hf": 10.15, "Nb": 3.6, "O": 67.27, "Ti": 12.77, "Zr": 6.22}, "how_its_cells_were_made": "The learned potential PET-MAD-S 1.6 cooled 6 melts of about 100 atoms (starting temperature 3500 to 4400 K) at 78 to 97 K/ps, with its pressure corrected to DFT's, to 45% of their starting temperature, and then to 300 K in a few ps. VASP, in r²SCAN+rVV10 without spin, then relaxed each glass's atoms and volume at 0 K. Springs kept the hot anions from pairing. So fast a quench leaves more disorder than a real glass has, and the composition may really crystallise or unmix.", "cell": "Number 4 of 6. One cell's values scatter about the glass's.", "atoms_in_the_cell": {"Hf": 11, "Nb": 2, "O": 67, "Ti": 13, "Zr": 7}, "structure": {"method": "A learned potential's quench, last relaxed in r²SCAN+rVV10 by our DFT code.", "cubic_cell_side_angstrom": 10.628, "positions_angstrom": {"Hf": [[6.2, 10.46, 8.96], [0.98, 0.94, 6.27], [3.62, 2.04, 4.2], [0.58, 9.07, 3.44], [6.85, 2.74, 4.06], [7.64, 5.17, 9.73], [2.06, 4.39, 7.59], [1.6, 8.88, 9.13], [9.2, 8.24, 0.96], [8.9, 7.9, 8.38], [4.46, 7.59, 7.11]], "Nb": [[8.39, 7.6, 4.65], [10.39, 3.61, 10.59]], "O": [[7.63, 9.14, 9.1], [1.97, 10.51, 10.54], [10.36, 9.2, 10.02], [0.86, 2.93, 6.77], [6.08, 5.57, 0.38], [10.27, 1.82, 9.51], [0.27, 7.95, 1.86], [0.21, 8.01, 7.8], [2.62, 3.74, 4.03], [0.26, 5.12, 3.86], [3.83, 1.86, 0.11], [2.92, 6.1, 6.78], [6.37, 4.21, 8.27], [9.08, 3.86, 9.13], [0.22, 2.25, 4.47], [4.68, 7.14, 1.77], [4.26, 10.04, 9.76], [0.53, 4.7, 1.5], [5.03, 7.16, 8.96], [2.06, 8.44, 4.71], [5.32, 9.43, 7.44], [6.29, 3.79, 5.55], [2.62, 8.44, 7.42], [7.98, 6.16, 7.96], [8.84, 4.58, 0.79], [8.66, 3.34, 6.7], [8.71, 10.32, 0.9], [8.43, 5.78, 5.28], [5.85, 6.39, 6.26], [4.9, 1.43, 8.23], [1.15, 4.42, 9.53], [8.61, 6.54, 2.5], [2.41, 7.42, 10.16], [7.5, 1.25, 2.58], [3.78, 4.63, 9.24], [3.01, 1.24, 2.57], [7.61, 1.42, 9.31], [6.57, 7.49, 3.73], [4.62, 8.75, 5.24], [2.51, 9.26, 2.34], [10.46, 10.27, 5.16], [6.47, 4.79, 2.79], [7.13, 0.34, 6.95], [2.7, 0.81, 5.41], [8.47, 8.51, 6.37], [9.67, 0.75, 7.25], [6.63, 3.06, 0.48], [1.29, 2.43, 0.61], [2.69, 2.6, 8.69], [10.31, 7.58, 4.71], [3.79, 3.58, 6.66], [7.12, 9.75, 4.69], [3.53, 4.51, 1.21], [2.78, 6.36, 3.35], [5.44, 1.27, 4.92], [0.49, 5.41, 6.64], [8.41, 1.38, 4.78], [8.87, 8.97, 3.15], [9.48, 2.15, 1.28], [8.81, 3.54, 3.56], [8.87, 6.83, 10.16], [5.18, 2.7, 2.86], [5.02, 9.74, 2.67], [6.19, 0.25, 0.57], [0.16, 0.31, 2.52], [7.11, 8.2, 1.22], [1.83, 0.17, 8.01]], "Ti": [[8.59, 10.53, 5.9], [1.94, 4.92, 2.92], [7.57, 1.46, 0.63], [5.44, 3.95, 1.54], [9.64, 1.61, 3.29], [9.51, 4.99, 2.52], [5.67, 10.24, 5.75], [8.89, 2.17, 8.18], [2.73, 3.31, 10.52], [3.24, 0.83, 9.05], [7.02, 5.13, 6.55], [4.73, 3.3, 8.1], [6.48, 6.68, 2.12]], "Zr": [[3.76, 8.17, 3.46], [7.03, 9.84, 2.49], [1.31, 7.3, 6.22], [0.04, 0.48, 0.43], [3.72, 10.61, 1.29], [10.14, 4.01, 5.51], [4.07, 6.41, 10.46]]}}, "density": {"method": "The volume that VASP's r²SCAN+rVV10 gave after the learned potential's quench.", "known_error": "It was 4% from the measured density (root mean square) in 45 oxide glasses and dense films.", "g_per_cm3": 6.2}, "thermal_conductivity": {"method": "Calculated by the harmonic theory of Allen and Feldman, in r²SCAN+rVV10 without spin, by our plane-wave PAW DFT code. That relaxed the cell's atoms again at its volume, to 0.003 eV/Å, and found its force constants by perturbation theory, at 500 eV and Γ. They were interpolated to 4×4×4 wavevectors, with the long-ranged forces of the Born charges. A mode's diffusivity sums its couplings to the others by the heat flux, and we gave that sum's delta function a Gaussian's standard deviation of 1.2 meV, which is four spacings of the lower half of the modes. The modes have Bose–Einstein statistics, and the structure is frozen at every temperature. Anharmonicity, the long free paths of sound waves, any electrons' heat and a film's interfaces are left out.", "known_error": "It usually reads low, and it failed its check on films. For about 55 bulk oxide glasses at room temperature, it gave a median 0.8 of the measured value, and 0.65 to 1.1 for eight in ten. About a quarter of those were measured as diffusivities, which we multiplied by our own heat capacities. For 19 oxide and nitride films the median was 0.8 too, but that range was 0.5 to 1.6, and it predicted the changes between one laboratory's films no better than assuming none. In–Zn and In–Ga–Zn oxides read 0.45 to 0.75, and no oxide of Hf or Zr could be checked. Other temperatures are nearly unchecked, and the cold values can be much lower still, as Si₃N₄'s was at 100 K.", "at_300_k_w_per_m_k": 0.897, "along_x_y_and_z_at_300_k_w_per_m_k": [0.906, 0.899, 0.885], "by_temperature_w_per_m_k": {"100 K": 0.415, "150 K": 0.593, "200 K": 0.727, "250 K": 0.825, "300 K": 0.897, "400 K": 0.987, "500 K": 1.04, "600 K": 1.07}}, "dielectric_response": {"method": "Perturbation theory in r²SCAN+rVV10 by our DFT code, on a shifted 2×2×2 mesh, with the ions' part from the harmonic modes at Γ. One soft mode can dominate that part in a cell.", "known_error": "These weren't themselves checked against measurements. In 356 oxide cells both constants were a median 2% above those of a method in VASP, whose static constant erred by about 25% against measured oxides. That one was 1.6 to 1.8 times too high for five of nine films with much La or Zr, and only 0.4 to 0.6 of the four highest measured constants, those of Nb₂O₅, SrTa₂O₆, LaLuO₃ and a bismuth borate.", "electronic_dielectric_constant": 4.88, "static_dielectric_constant": 21.7, "mean_born_charges_e": {"Hf": 5.27, "Nb": 6.01, "O": -2.53, "Ti": 4.81, "Zr": 5.27}}, "run_times": ["r²SCAN+rVV10 relaxation, perturbation theory with a field and Allen–Feldman sums in our DFT code (100 atoms): 710 s on 16 vCPUs (AMD EPYC)."]}